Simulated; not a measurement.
{"formula": "Au4ICl3", "space_group": "Cmm2", "property": "relaxed structure and formation energy", "method": {"name": "r²SCAN+rVV10", "program": "our DFT code", "known_error": "On layered crystals in our tests, it missed measured formation enthalpies by 0.08 eV per atom and volumes by 1.9% on average. Its competing phases and elements may have used any of our builds. Put on one zero, their energies agreed within 0.13 meV per atom in nine of ten, but about one magnetic run in fifty ended in another state."}, "notes": ["A learned potential took the relaxation's first steps, and DFT finished it. No distortion of lower symmetry was looked for, except any that an order of spins or orbitals brings, so the crystal may be unstable against one.", "The values with spin–orbit coupling rest on a further run, with no atom moved. All the others leave it out. In our tests on six compounds, our DFT code and VASP differed by 0.01 eV per atom on average in the coupling's effect on the formation energy.", "The hull is built from a list of measured and predicted phases of these elements, in the same method. Most of those were relaxed by a learned potential and then loosely by DFT, which in a few left the potential's cell as it was.", "In our tests the cohesive energies of 22 transition metals missed by 0.4 eV per atom on average, and a compound carries its elements' errors in proportion.", "A label such as Au1 counts that element's sites, in the structure's order.", "The formation energy is relative to fcc Au, solid I₂ and Cl₂ molecules.", "Our list of phases has no other structure of this formula, so none was compared.", "In our tests on compounds of Rh, Ir, Pd, Pt or Au with oxygen or a halogen, the gap in r²SCAN+rVV10 was typically 30 to 50% narrower than HSE06's, which may itself be too wide."], "structure": {"cell": {"a": 5.943, "b": 6.04, "c": 11.675}, "sites": [["Au", "4d", 0.2513, 0, 0], ["Au", "4e", 0, 0.2511, 0.4663], ["I", "2a", 0, 0, 0.8182], ["Cl", "2a", 0, 0, 0.315], ["Cl", "2b", 0, 0.5, 0.159], ["Cl", "2b", 0, 0.5, 0.6196]], "relaxed_in": "r²SCAN+rVV10", "before_relaxation": {"source": "a calculated one from the Open Quantum Materials Database", "space_group": "Cmm2", "cell": {"a": 6.206, "b": 6.231, "c": 12.15}, "sites": [["Au", "4d", 0.2565, 0, 0], ["Au", "4e", 0, 0.2497, 0.4903], ["I", "2a", 0, 0, 0.8306], ["Cl", "2a", 0, 0, 0.3459], ["Cl", "2b", 0, 0.5, 0.1523], ["Cl", "2b", 0, 0.5, 0.635]]}}, "values": {"formation_energy_eV_per_atom": -0.229, "energy_above_hull_meV_per_atom": 28, "cohesive_energy_eV_per_atom": 2.81, "band_gap_eV": 1.79, "gap_is_direct": true, "least_direct_gap_eV": 1.79, "density_g_per_cm3": 8.09, "volume_Å3_per_atom": 26.19, "magnetic_order": "none", "formation_energy_with_spin_orbit_eV_per_atom": -0.201, "band_gap_with_spin_orbit_eV": 1.74, "least_direct_gap_with_spin_orbit_eV": 1.74, "dimensions_of_bonding": 2, "is_polar": true, "nearest_neighbours_Å": {"Au–Cl": 2.33, "Au–I": 2.59}, "neighbours": {"Au1": "1 Cl at 2.37 Å, 1 I at 2.59 Å (Cl–Au–I 177°) and 4 Au (1 at 2.96, 1 at 2.99 and 2 at 3.02 Å)", "Au2": "2 Cl at 2.33 and 2.34 Å (179° apart) and 4 Au (2 at 2.97, 1 at 3.01 and 1 at 3.03 Å)", "I": "2 Au at 2.59 Å (70° apart)", "Cl1": "2 Au at 2.33 Å (81° apart)", "Cl2": "2 Au at 2.37 Å (77° apart)", "Cl3": "2 Au at 2.34 Å (80° apart)"}, "lowest_mixture_of_other_formulas": [{"formula": "AuICl2", "space_group": "C2/m", "share_of_atoms": 0.5, "formation_energy_eV_per_atom": -0.355, "structure_is_from": "our own calculations"}, {"formula": "Au", "share_of_atoms": 0.312}, {"formula": "AuCl2", "space_group": "P-1", "share_of_atoms": 0.188, "formation_energy_eV_per_atom": -0.421, "structure_is_from": "the Materials Project"}], "energy_above_that_mixture_meV_per_atom": 28}, "notes_on_the_results": {"notes": ["The strongest bonds, judged by their lengths, form layers, and the shortest contact between those is Cl–Cl at 3.49 Å.", "No moments survive from a start with parallel spins.", "The band gap is direct, at Γ."]}, "run_times": {"relaxation_and_ground_state": ["The learned potential PET-MAD, first guess at the structure, which DFT may not use (8 atoms): 12 s on 4 vCPUs (AMD EPYC).", "Our DFT code, r²SCAN+rVV10 single point, 2 runs (8 atoms): 5 s (32 k-points) and 16 s (48 k-points, spin-polarised) on 4 vCPUs.", "Our DFT code, r²SCAN+rVV10 relaxation (8 atoms, 48 k-points, 8 steps): 19 s on 4 vCPUs (AMD EPYC).", "Our DFT code, r²SCAN+rVV10 relaxation (8 atoms, 216 k-points, 4 steps): 9 s on 16 vCPUs (AMD EPYC).", "Our DFT code, r²SCAN+rVV10 single point with band energies, 2 runs (8 atoms, 50 k-points): 8 s (bands at 19 k-points) and 12 s (bands at 62 k-points) on 4 vCPUs (AMD EPYC).", "Our DFT code, r²SCAN+rVV10+SOC single point with band energies (8 atoms, 32 k-points, bands at 9 k-points): 19 s on 16 vCPUs (Intel Xeon).", "Together these used 12 vCPU-minutes."]}}